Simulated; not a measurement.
{"formula": "SrPdSn", "space_group": "P2_1/c", "property": "optical response and colour of a metal", "method": {"name": "r²SCAN", "program": "dft", "known_error": "In our tests on 21 metals, its reflectance near 633 nm missed the measured one by 4 percentage points in the median, but by 19 to 28 in copper, TiN and AuAl₂, and in an earlier test by 38 in VN."}, "notes": ["The spectrum is that of independent particles, without local fields or spin–orbit coupling. The free electrons' damping isn't calculated, but taken as 0.1 eV. The transitions between bands are smeared by 0.1 eV, and their lifetimes, which would smooth peaks and dips, are left out.", "A reflectance is a flat surface's at normal incidence, and the colour is that of its mirror reflection in daylight. They and ε are means over polarisations. The film is free-standing and has that mean ε, and the sunlight is AM1.5G. The sphere is far smaller than the wavelength, and a value for a range is a mean over photon energy.", "The lowest plasmon is taken as the first energy at which ε₁ rises through zero with an ε₂ under 2, or under 5 if that zero is sharp. The strongest peak of energy loss can lie far higher. Over 8 eV ε₁ often grazes zero, so the plasmon can be many eV wide, and another zero could have counted. Its energy hasn't been tested against measurement."], "values": {"unscreened_plasma_energy_of_free_electrons_eV": 2.52, "least_unscreened_plasma_energy_over_polarisations_eV": 1.79, "polarisation_of_plasmon_and_onset": "in the direction in which the crystal conducts best", "lowest_plasmon_eV": 11.66, "interband_onset_eV": null, "reflectance_percent": {"450 nm": 44, "550 nm": 54, "633 nm": 58, "650 nm": 57}, "permittivity_at_633_nm": {"ε1": -4.7, "ε2": 18}, "interband_ε2": {"0.5 eV": 22, "0.75 eV": 33, "1 eV": 37, "1.25 eV": 29, "1.5 eV": 22, "2 eV": 16, "3 eV": 8.4, "5 eV": 5.4}, "plasmonic_quality_−ε1/ε2_at_633_nm": 0.27, "colour_CIELAB": {"L*": 78, "a*": 1, "b*": 10, "C*": 10}, "sunlight_absorbed_by_an_opaque_piece_percent": 46, "daylight_through_a_10_nm_film_percent": 34, "width_of_hyperbolic_range_eV": 0.0, "absorption_of_a_small_sphere_in_water_um2_per_um3": {"400 to 700 nm": 24, "700 to 1350 nm": 5.5}, "mean_interband_ε2_from_800_to_2500_nm": 30}, "structure": {"cell": {"a": 6.683, "b": 6.796, "c": 8.372, "beta": 122.47}, "sites": [["Sr", "4e", 0.2135, 0.1399, 0.4146], ["Pd", "4e", 0.3718, 0.5948, 0.3188], ["Sn", "4e", 0.2436, 0.6265, 0.5669]], "relaxed_in": "r²SCAN", "starting_structure": "a calculated one from the Alexandria database"}, "ground_state": {"method": "r²SCAN", "program": "dft", "energy_above_hull_meV_per_atom": 0, "magnetic_order": "none"}, "notes_on_the_results": {"notes": ["The free electrons' plasma energy is 2.52 eV (3.2 at 13° from a, 2.4 along b and 1.8 at 45° from c). The plasmon is given for light polarised in the direction in which the crystal conducts best. That polarisation's ε₁ first rises through zero at 0.48 eV, but with an ε₂ of 32 that is too damped to count as a plasmon. The lowest zero that is sharp, or has little loss, is the plasmon at 11.66 eV.", "Up to 8 eV, the mean ε₂ of the transitions between bands has a local peak of 38 at 0.9 eV. For light polarised in the direction in which the crystal conducts best, the ε₂ of the transitions between bands is already over 1 at 0.3 eV, the lowest energy that is looked at, so no onset is given. A clear window, in which it stays under 1 just above the plasmon, is looked for only where the plasmon lies under 5 eV.", "At 633 nm, depending on the polarisation, the reflectance runs from 54 to 64%, a contrast of 10 points.", "The absorption of a small sphere of it in water has no strong, clear peak between 0.5 and 5 eV, but rises to 81 μm² per μm³ by 5 eV. The sphere's plasmon needs ε₁ near −3.5 and a small ε₂.", "From 3.81 eV to 4.66 eV, ε₁ is negative for one polarisation and positive for another, and that is the widest of several such stretches. But to count as hyperbolic it has to be larger in size than ε₂ in both, and no such range is 0.05 eV wide. Within that stretch it comes nearest at 4.32 eV, where ε is −1.8 + 5.8i at 5° from a and 0.88 + 6.4i along b."]}, "run_times": {"this_property": ["r²SCAN single point with independent-particle optics (12 atoms, 192 k-points, 96-point k-mesh for the optics, 213 bands, k·p interpolation between the k-points): 63 s on 16 vCPUs (AMD EPYC)."]}}